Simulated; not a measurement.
{"formula": "Cs6Ni5F16", "space_group": "Cmce", "property": "electric field gradients and quadrupole couplings", "method": {"name": "r²SCAN+U (U = 2.4 eV on Ni)", "program": "our DFT code", "known_error": "In our tests on 74 crystals, none a known magnet or with a U, 83 quadrupole couplings lay typically 10% from the measured ones, but small ones can be far off, and in four salts with nearly degenerate d orbitals Fe's Mössbauer splittings were mostly 1.6 to 3 times too large."}, "notes": ["The gradients are for atoms at rest. Vzz is the tensor's principal value of largest size. A coupling is the size of eQVzz/h, for the isotope's tabulated quadrupole moment Q (Stone, IAEA, INDC(NDS)-0833, 2021). A site's number counts its element's sites in the structure's order.", "The gradients are those of the magnetic state, whose order, uneven filling of the orbitals or slight distortion can give a site a gradient or an asymmetry that the structure's symmetry forbids. Where it makes a site's atoms differ, the largest is given. An NQR line leaves out the hyperfine field of that order, which would split it.", "The remaining notes are on the crystal's structure and ground state.", "In our tests on five chlorides and bromides, the gap in r²SCAN with a U was up to 1.5 eV too narrow. We have tested no fluoride, whose gap may be several eV too narrow.", "r²SCAN+U can choose the wrong magnetic order, or give one to a crystal that really has none."], "caution": "Some of these results are doubtful; see the notes after them.", "structure": {"cell": {"a": 6.186, "b": 14.548, "c": 21.438}, "sites": [["Cs", "8f", 0, 0.0753, 0.322], ["Cs", "8f", 0, 0.1273, 0.8366], ["Cs", "8f", 0, 0.1473, 0.5202], ["Ni", "4a", 0, 0, 0], ["Ni", "8f", 0, 0.1206, 0.0915], ["Ni", "8f", 0, 0.2379, 0.1886], ["F", "8e", 0.25, 0.2339, 0.25], ["F", "8f", 0, 0.0955, 0.1832], ["F", "8f", 0, 0.129, 0.6843], ["F", "8f", 0, 0.139, 0.998], ["F", "16g", 0.2121, 0.2184, 0.1146], ["F", "16g", 0.2147, 0.0204, 0.0687]], "relaxed_in": "r²SCAN+U (U = 2.4 eV on Ni)", "starting_structure": "a calculated one from the Materials Cloud three-dimensional crystals database, as copied in the data set Massive Atomic Diversity"}, "values": {"sites": {"Cs1": {"Vzz_1e21_V_per_m2": -4.12, "asymmetry": 0.75, "Vzz_axis": "at 39° to its shortest bond (to F)", "isotope": "133Cs", "quadrupole_coupling_size_MHz": 0.342, "highest_NQR_line_MHz": 0.069}, "Cs2": {"Vzz_1e21_V_per_m2": 5.18, "asymmetry": 0.19, "Vzz_axis": "at 45° to its shortest bond (to F)", "isotope": "133Cs", "quadrupole_coupling_size_MHz": 0.43, "highest_NQR_line_MHz": 0.092}, "Cs3": {"Vzz_1e21_V_per_m2": 5.05, "asymmetry": 0.19, "Vzz_axis": "at 77° to its shortest bond (to F)", "isotope": "133Cs", "quadrupole_coupling_size_MHz": 0.419, "highest_NQR_line_MHz": 0.089}, "Ni1": {"Vzz_1e21_V_per_m2": 0.72, "asymmetry": 0.48, "isotope": "61Ni", "quadrupole_coupling_size_MHz": 2.81, "highest_NQR_line_MHz": 1.46}, "Ni2": {"Vzz_1e21_V_per_m2": -0.25, "asymmetry": 0.34, "isotope": "61Ni", "quadrupole_coupling_size_MHz": 0.977, "highest_NQR_line_MHz": 0.498}, "Ni3": {"Vzz_1e21_V_per_m2": -3.27, "asymmetry": 0.0, "isotope": "61Ni", "quadrupole_coupling_size_MHz": 12.8, "highest_NQR_line_MHz": 6.41}, "F1": {"Vzz_1e21_V_per_m2": 11.2, "asymmetry": 0.06}, "F2": {"Vzz_1e21_V_per_m2": -5.91, "asymmetry": 0.17}, "F3": {"Vzz_1e21_V_per_m2": 7.02, "asymmetry": 0.06}, "F4": {"Vzz_1e21_V_per_m2": -6.08, "asymmetry": 0.03}, "F5": {"Vzz_1e21_V_per_m2": -6.0, "asymmetry": 0.25}, "F6": {"Vzz_1e21_V_per_m2": -5.95, "asymmetry": 0.04}}}, "ground_state": {"method": "r²SCAN+U", "program": "our DFT code", "energy_above_hull_meV_per_atom": 3, "magnetic_order": "antiferromagnetic"}, "notes_on_the_results": {"notes": ["The gradient at Ni1, Ni2 and Ni3 is less sure than the known error says. In our repeats of gradients over 0.3 × 10²¹ V/m² that passed our other checks, our DFT code's and VASP's sizes differed by over a quarter at 17 of 48 sites of Ni and 12 of 44 of Ir, against 4% of all others."]}, "run_times": {"this_property": ["Our DFT code, r²SCAN+U single point with electric field gradients (54 atoms, 40 k-points, spin-polarised): 1.8 min on 16 vCPUs (AMD EPYC)."]}}